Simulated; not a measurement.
{"title": "On YF₃(010), one Y atom takes 3 H in exchange for the surface's halide", "sort": "ligand exchange", "process": "A model of a step in thermal atomic layer etching. Materials and reagents are varied systematically, so this pair needn't be a known or workable etch.", "surface": "YF₃(010). The reacting atom is one of the top Y atoms, chosen for its low coordination. It starts with 8 F as neighbours, of which no F is terminal.", "notation": "Each energy is that of its equation's right side less the left, so it's negative where energy is released. What isn't in square brackets is a gas.", "series": [{"series": "On fluorides and fluorinated surfaces, a metal atom takes 3 H in exchange for the surface's halide", "what_changes": "the surface", "here": "YF₃(010)"}, {"series": "On YF₃(010), one Y atom takes 3 of an anionic ligand in exchange for the surface's halide", "what_changes": "the ligand", "here": "H"}, {"series": "On YF₃(010), one Y atom takes one H after another", "what_changes": "their number", "here": 3}, {"series": "On fluorides and fluorinated surfaces, a metal atom takes as many H as its valence", "what_changes": "the surface", "here": "YF₃(010)"}], "method": {"slab": "The slab was cut from the crystal, at r²SCAN+rVV10's lattice, as a stoichiometric and nonpolar one whose ending the learned potential PET-MAD chose. Both its sides were relaxed in r²SCAN+rVV10 before its lowest atoms were held. For this record DFT relaxed all but the 36 held atoms of the slab's 144 (Y₃₆F₁₀₈), in a periodic cell of 13.02 by 13.46 Å at 71° (1.66 nm²) that is 30 Å high.", "dft": "Plane-wave PAW DFT in our DFT code, with a cutoff of 570 eV (around which the plane waves fade out), the Γ point alone, Gaussian smearing of 0.02 eV and a dipole correction. Each gas is one molecule in a box, at the same cutoff. Structures were converged on r²SCAN+rVV10's own forces, to 0.03 eV/Å unless a doubt says otherwise, by our optimiser, in which a learned potential only chooses the next point. Each energy is then a single point with a search for lower electronic states, magnetic ones included. The values in HSE06-D3(BJ), rev-vdW-DF2, RPBE and ωB97M-V are such single points on r²SCAN+rVV10's structures, and not those methods' own minima or saddles. RPBE has no dispersion term, so can put a state that dispersion binds, as it does a large adsorbed molecule, far too high.", "search": "Each changed surface was searched with the potential PET-MAD-S 1.6, learned from r²SCAN without spin, with D3(BJ) added, in 432 to 480 relaxations from random starts, short hot dynamics, ligands placed anew and hops of anions. Only forms in which every ligand is whole and bonded to the reacting atom, and no other metal atom has moved by over 1.6 Å, were counted. Those counts include a deeper search, from new starts and with more moves of anions, for the surface with 2 H on its Y atom and 2 F fewer, the surface with 3 H on its Y atom and 3 F fewer and the surface without its Y atom and 3 F. The vacancy was also searched without the limit on moves, which gained 0.1 eV at most. Molecules' shapes and spins were searched with the learned potential OrbMol-v2. DFT relaxed the lowest one or few of each, and its own lowest is given. A lower form may exist.", "crystal": "The bulk crystal is YF₃ in the space group Pnma, relaxed in r²SCAN+rVV10, with a 4×3×5 mesh of k-points."}, "known_errors": ["This sort missed our check against the temperatures at which chlorosilanes and TiCl₄ begin to etch fluoride powders, which tests only an order. Over 17 cases, the energy of an atom's whole removal from one flat face in r²SCAN+rVV10 put 28 of 38 like pairs (74%) in the measured order, where the mark was 75% and chance gives 50%. Those cases rest on seven slabs, and no other ligand or sort of surface was tested.", "A search with twice the effort and another seed led DFT to a form of one of the changed surfaces over 0.1 eV lower in 11 of 46 repeated cases (by up to 1.33 eV). Those repeats were made without any deeper search. On halides, slabs with 1.5 to 2.1 times the atoms changed 12 cases' energies by 0.076 eV on average (2.1% of their mean size), and by at most 0.22. VASP, on the same structures and where it found the same total moments, changed 26 cases' energies by 0.035 eV on average (1.3% of their mean size), and by at most 0.18. A finer k-mesh changed 24 cases' energies by 0.007 eV on average (0.2% of their mean size), and by at most 0.08.", "With two or more ligands on the atom, one search alone can miss a far lower form. ", "Molecules and crystals passed our check of the changes between like cases, against measured or tabulated enthalpies, which include the vibrations that these energies lack. r²SCAN+rVV10's mean errors, with their shares of the enthalpies' mean size, were 0.17 eV (5%) for 19 sublimations of halides, 0.10 eV (9%) for 13 gaseous dimers and adducts, 0.31 eV (33%) for 9 gas reactions that each exchange two to four F for Cl (half of it from InF₃ alone) and 0.33 eV (35%) for 4 reactions that form gaseous acetylacetonates. In the first two groups its values mostly lie above the enthalpies. On r²SCAN+rVV10's structures the four shares were 4, 8, 50 and 52% in HSE06-D3(BJ); 11, 10, 39 and 46% in rev-vdW-DF2; 43, 42, 41 and 53% in RPBE; 4, 5, 35 and 24% in ωB97M-V.", "Energies are electronic ones, extrapolated to no smearing, with no zero-point, thermal or entropy terms and no spin–orbit coupling. They hold for this slab and coverage, and the slab's size wasn't varied for this case.", "These are differences between minima. No barrier was calculated, nor any decomposition of the ligands, and each gas is the one written molecule, though some would condense or form larger ones."], "values": [{"quantity": "energy to take up the last ligand from its acid", "definition": "[the surface with 2 H on its Y atom and 2 F fewer] + H₂ → [the surface with 3 H on its Y atom and 3 F fewer] + HF", "eV": {"r²SCAN+rVV10": 2.46, "HSE06-D3(BJ)": 2.22, "rev-vdW-DF2": 2.36, "RPBE": 2.16, "ωB97M-V": 2.36}, "agreement": "The 4 methods with dispersion agree on the sign, and span 0.24 eV, or 10% of r²SCAN+rVV10's value. RPBE, without dispersion, has the same sign as r²SCAN+rVV10."}, {"quantity": "energy for the atom to leave with its ligands", "definition": "[the surface with 3 H on its Y atom and 3 F fewer] → [the surface without its Y atom and 3 F] + YH₃", "eV": {"r²SCAN+rVV10": 6.61, "HSE06-D3(BJ)": 6.38, "rev-vdW-DF2": 6.04, "RPBE": 4.47, "ωB97M-V": 6.64}, "agreement": "The 4 methods with dispersion agree on the sign, and span 0.60 eV, or 9% of r²SCAN+rVV10's value. RPBE, without dispersion, has the same sign as r²SCAN+rVV10."}, {"quantity": "energy for the atom to leave as its plain halide", "definition": "[the starting surface] → [the surface without its Y atom and 3 F] + YF₃", "eV": {"r²SCAN+rVV10": 6.57, "HSE06-D3(BJ)": 5.97, "rev-vdW-DF2": 5.6, "RPBE": 3.51, "ωB97M-V": 6.66}, "agreement": "The 4 methods with dispersion agree on the sign, and span 1.06 eV, or 16% of r²SCAN+rVV10's value. RPBE, without dispersion, has the same sign as r²SCAN+rVV10."}, {"quantity": "energy of the whole removal from this site", "definition": "[the starting surface] + 3 H₂ → [the surface without its Y atom and 3 F] + YH₃ + 3 HF", "eV": {"r²SCAN+rVV10": 14.03, "HSE06-D3(BJ)": 12.93, "rev-vdW-DF2": 13.0, "RPBE": 10.62, "ωB97M-V": 13.77}, "agreement": "The 4 methods with dispersion agree on the sign, and span 1.10 eV, or 8% of r²SCAN+rVV10's value. RPBE, without dispersion, has the same sign as r²SCAN+rVV10."}, {"quantity": "energy of the whole removal from the bulk crystal", "definition": "[one Y atom's share of the bulk crystal] + 3 H₂ → YH₃ + 3 HF", "eV": {"r²SCAN+rVV10": 12.28, "HSE06-D3(BJ)": 11.45, "rev-vdW-DF2": 11.52, "RPBE": 9.73, "ωB97M-V": 11.93}, "agreement": "The 4 methods with dispersion agree on the sign, and span 0.83 eV, or 7% of r²SCAN+rVV10's value. RPBE, without dispersion, has the same sign as r²SCAN+rVV10."}, {"quantity": "energy to take up the last ligand from another reagent", "definition": "[the surface with 2 H on its Y atom and 2 F fewer] + SiH₄ → [the surface with 3 H on its Y atom and 3 F fewer] + SiH₃F", "eV": {"r²SCAN+rVV10": 1.31, "HSE06-D3(BJ)": 1.22, "rev-vdW-DF2": 1.26, "RPBE": 1.18, "ωB97M-V": 1.26}, "agreement": "The 4 methods with dispersion agree on the sign, and span 0.09 eV, or 7% of r²SCAN+rVV10's value. RPBE, without dispersion, has the same sign as r²SCAN+rVV10."}, {"quantity": "energy of the whole removal from this site by that reagent", "definition": "[the starting surface] + 3 SiH₄ → [the surface without its Y atom and 3 F] + YH₃ + 3 SiH₃F", "eV": {"r²SCAN+rVV10": 10.56, "HSE06-D3(BJ)": 9.93, "rev-vdW-DF2": 9.7, "RPBE": 7.7, "ωB97M-V": 10.46}, "agreement": "The 4 methods with dispersion agree on the sign, and span 0.86 eV, or 8% of r²SCAN+rVV10's value. RPBE, without dispersion, has the same sign as r²SCAN+rVV10."}], "notes": ["In the search for the surface with 2 H on its Y atom and 2 F fewer, the learned potential met a form 1.03 eV below its own lowest, in which a ligand broke up or bonded to another atom than a metal's, and which DFT didn't calculate. That potential is unreliable where electrons pass to such a metal: it put a hydride on ZrF₄ 2.2 eV lower with its H moved to an F, which in r²SCAN+rVV10 is 2.7 eV higher.", "With 2 H, a form with a ligand on a neighbouring atom may lie lower.", "With 2 H, 2 H lie under the surface, and no way there was calculated. So that state's energy isn't that of binding on top.", "In the search for the surface with 3 H on its Y atom and 3 F fewer, the learned potential met a form 0.95 eV below its own lowest, in which a ligand broke up or bonded to another atom than a metal's, and which DFT didn't calculate. That potential is unreliable where electrons pass to such a metal: it put a hydride on ZrF₄ 2.2 eV lower with its H moved to an F, which in r²SCAN+rVV10 is 2.7 eV higher.", "With 3 H, a form with a ligand on a neighbouring atom may lie lower.", "With 3 H, 2 H lie under the surface, and no way there was calculated. So that state's energy isn't that of binding on top."], "states": {"about": "All of these are r²SCAN+rVV10's, unless a key names another method. An atom's number is its place in the cell, and a bonded neighbour is any atom within about 1.3 times the sum of the covalent radii. A slab's gap and edges are those of the whole thin slab at its k-points, surface states and underside included, so they aren't the material's own. Where a molecule has no bound empty level, its LUMO is a state of its box. The dipole is the whole cell's, and is positive where its positive end is on top. Numbers differ from state to state. Positions are those of the reacting atom, its ligands and their bonded neighbours, or of the atoms around a vacancy, with the vacuum along +z.", "each": [{"state": "the starting surface", "formula": "Y₃₆F₁₀₈", "bonded_neighbours_Å": {"Y27": "8 F at 2.22 to 2.46"}, "bonds_that_tie_it_to_the_surface_Å": {"Y27": [2.22, 2.22, 2.26, 2.27, 2.28, 2.32, 2.39, 2.46]}, "bader_charges_e": {"Y27": 2.43}, "gap_eV": {"r²SCAN+rVV10": 7.86, "HSE06-D3(BJ)": 9.2}, "band_edges_from_the_vacuum_eV": {"r²SCAN+rVV10": {"highest_filled": -9.48, "lowest_empty": -1.62}, "HSE06-D3(BJ)": {"highest_filled": -10.58, "lowest_empty": -1.39}}, "dipole_e_Å": 0.01, "positions_Å": "Y27 10.50 5.57 14.11; F57 12.57 6.51 14.15; F61 10.30 7.43 12.80; F67 8.23 6.51 14.16; F95 11.31 3.32 14.16; F101 11.38 5.33 11.98; F102 9.23 4.24 12.80; F124 10.25 7.39 15.37; F128 9.29 4.20 15.37"}, {"state": "the surface with 2 H on its Y atom and 2 F fewer", "formula": "Y₃₆H₂F₁₀₆", "other_starts_relaxed_by_dft_lie_higher_by_eV": [0.04, 0.05, 0.13], "bonded_neighbours_Å": {"Y27": "H144 2.20, H143 2.27, F126 2.21, F122 2.24, F61 2.26, F57 2.28, F95 2.37, F67 2.46"}, "bonds_that_tie_it_to_the_surface_Å": {"Y27": [2.21, 2.24, 2.26, 2.28, 2.37, 2.46]}, "ligands'_bonds_to_metal_atoms_Å": ["H: H143–Y12 2.26, H143–Y26 2.28, H143–Y27 2.27", "H: H144–Y27 2.20, H144–Y28 2.25, H144–Y30 2.26"], "rise_from_its_starting_place_Å": -0.07, "bader_charges_e": {"Y27": 2.33, "H143": -0.65, "H144": -0.65, "sum over the ligands": -1.31}, "gap_eV": {"r²SCAN+rVV10": 5.83, "HSE06-D3(BJ)": 6.63}, "dipole_e_Å": 0.0}, {"state": "the surface with 3 H on its Y atom and 3 F fewer", "formula": "Y₃₆H₃F₁₀₅", "other_starts_relaxed_by_dft_lie_higher_by_eV": [0.02, 0.08, 0.11], "bonded_neighbours_Å": {"Y27": "H144 2.18, H143 2.19, H142 2.25, F122 2.24, F61 2.27, F57 2.28, F95 2.35, F67 2.47"}, "bonds_that_tie_it_to_the_surface_Å": {"Y27": [2.24, 2.27, 2.28, 2.35, 2.47]}, "ligands'_bonds_to_metal_atoms_Å": ["H: H142–Y12 2.27, H142–Y26 2.28, H142–Y27 2.25", "H: H143–Y27 2.19, H143–Y28 2.24, H143–Y30 2.27", "H: H144–Y27 2.18, H144–Y28 2.17"], "rise_from_its_starting_place_Å": -0.09, "bader_charges_e": {"Y27": 2.27, "H142": -0.65, "H143": -0.66, "H144": -0.67, "sum over the ligands": -1.98}, "gap_eV": {"r²SCAN+rVV10": 5.28, "HSE06-D3(BJ)": 6.1}, "band_edges_from_the_vacuum_eV": {"r²SCAN+rVV10": {"highest_filled": -7.05, "lowest_empty": -1.77}, "HSE06-D3(BJ)": {"highest_filled": -7.58, "lowest_empty": -1.49}}, "dipole_e_Å": 0.0, "positions_Å": "Y12 11.15 7.20 10.68; Y26 12.72 4.02 10.69; Y27 10.51 5.56 14.03; Y28 9.04 2.41 14.07; Y30 8.42 4.03 10.70; F57 12.59 6.50 14.09; F61 10.31 7.43 12.76; F67 8.24 6.53 14.12; F95 11.28 3.34 14.14; F122 10.27 7.37 15.32; H142 11.31 5.31 11.94; H143 9.27 4.23 12.80; H144 9.23 4.25 15.21"}, {"state": "H₂", "formula": "H₂", "bonded_neighbours_Å": {"H1": "H2 0.74"}, "bader_charges_e": {"H1": 0.0, "H2": 0.0}}, {"state": "HF", "formula": "HF", "bonded_neighbours_Å": {"H1": "F2 0.92"}, "bader_charges_e": {"H1": 0.72, "F2": -0.72}}, {"state": "the surface without its Y atom and 3 F", "formula": "Y₃₅F₁₀₅", "other_starts_relaxed_by_dft_lie_higher_by_eV": [0.08, 0.15], "bonded_neighbours_Å": {"F100": "Y27 2.15, Y29 2.22", "F60": "Y11 2.14, Y12 2.28", "F99": "Y12 2.16, Y26 2.18", "F124": "Y11 2.20, Y30 2.24", "F93": "Y25 2.17, Y27 2.21", "Y27": "F100 2.15, F96 2.20, F93 2.21, F103 2.22, F107 2.28, F125 2.28, F102 2.41", "Y11": "F60 2.14, F124 2.20, F70 2.23, F121 2.24, F64 2.25, F66 2.28, F57 2.48", "F56": "Y8 2.17, Y34 2.24"}, "gap_eV": {"r²SCAN+rVV10": 7.24, "HSE06-D3(BJ)": 8.47}, "dipole_e_Å": 0.33, "positions_Å": "Y11 9.01 8.77 13.99; Y27 9.16 2.35 14.03; F56 13.67 7.05 15.16; F60 10.40 7.58 12.88; F93 11.24 2.96 14.44; F99 11.41 5.34 11.85; F100 9.31 4.11 12.81; F124 8.19 6.81 14.54"}, {"state": "YH₃", "formula": "YH₃", "bonded_neighbours_Å": {"Y1": "H4 1.97, H3 1.97, H2 1.97"}, "bader_charges_e": {"Y1": 2.01, "H2": -0.67, "H3": -0.67, "H4": -0.67}, "homo_lumo_gap_eV": {"r²SCAN+rVV10": 3.73, "HSE06-D3(BJ)": 4.23}, "positions_Å": "Y1 8.60 7.66 8.38; H2 9.18 6.51 6.89; H3 6.75 7.40 9.02; H4 9.23 9.53 8.32"}, {"state": "YF₃", "formula": "YF₃", "bonded_neighbours_Å": {"Y1": "F2 1.99, F4 1.99, F3 1.99"}, "bader_charges_e": {"Y1": 2.32, "F4": -0.77}}, {"state": "SiH₄", "formula": "SiH₄", "bonded_neighbours_Å": {"Si1": "H2 1.48, H4 1.48, H3 1.48, H5 1.48"}, "bader_charges_e": {"Si1": 2.77, "H5": -0.69}}, {"state": "SiH₃F", "formula": "SiH₃F", "bonded_neighbours_Å": {"Si1": "H3 1.48, H2 1.48, H4 1.48, F5 1.60"}, "bader_charges_e": {"Si1": 2.96, "H4": -0.7, "F5": -0.87}}]}, "run_times": ["r²SCAN+rVV10 relaxation in our DFT code, with the learned potential PET-MAD choosing the steps, 15 runs (140 to 144 atoms): 48 to 242 s each on 16 vCPUs (AMD EPYC, Intel Xeon).", "r²SCAN+rVV10 single point in our DFT code, with a search for lower electronic states, 15 runs (140 to 144 atoms): 97 to 821 s each on 16 vCPUs (AMD EPYC, Intel Xeon).", "search for low forms with the learned potential PET-MAD and D3(BJ), 9 runs (140 to 144 atoms): 1,617 to 5,103 s each on 16 vCPUs (AMD EPYC, Intel Xeon).", "search for low forms with the learned potential PET-MAD and D3(BJ) (144 atoms): 2,673 s on 32 vCPUs (AMD EPYC).", "rev-vdW-DF2 single point in our DFT code, with a search for lower electronic states, 5 runs (140 to 144 atoms): 47 to 133 s each on 16 vCPUs (AMD EPYC, Intel Xeon).", "RPBE single point in our DFT code, with a search for lower electronic states, 5 runs (140 to 144 atoms): 35 to 286 s each on 16 vCPUs (AMD EPYC, Intel Xeon).", "HSE06-D3(BJ) single point in our DFT code, with a search for lower electronic states, 2 runs (140 to 144 atoms): 19 to 22 s each on one H200.", "ωB97M-V single point in our DFT code, with a search for lower electronic states, 2 runs (140 to 144 atoms): 54 s each on one H200.", "HSE06-D3(BJ) single point in our DFT code, with a search for lower electronic states, 3 runs (140 to 144 atoms): 21 to 28 s each on one H100.", "ωB97M-V single point in our DFT code, with a search for lower electronic states, 3 runs (140 to 144 atoms): 56 to 82 s each on one H100.", "search for a molecule's low forms with the learned potential OrbMol-v2, 6 runs (2 to 5 atoms): 10 to 16 s each on 8 vCPUs (AMD EPYC, Intel Xeon).", "r²SCAN+rVV10 relaxation of a molecule in our DFT code, with the learned potential OrbMol-v2 choosing the steps, 6 runs (2 to 5 atoms): 10 to 37 s each on 16 vCPUs (AMD EPYC).", "r²SCAN+rVV10 single point of a molecule in our DFT code, with a search for lower electronic states, 6 runs (2 to 5 atoms): 32 to 129 s each on 8 vCPUs (AMD EPYC).", "rev-vdW-DF2 single point of a molecule in our DFT code, with a search for lower electronic states, 6 runs (2 to 5 atoms): 16 to 43 s each on 8 vCPUs (AMD EPYC).", "RPBE single point of a molecule in our DFT code, with a search for lower electronic states, 6 runs (2 to 5 atoms): 8 to 21 s each on 8 vCPUs (AMD EPYC).", "HSE06-D3(BJ) single point of a molecule in our DFT code, with a search for lower electronic states, 6 runs (2 to 5 atoms): 19 to 47 s each on 8 vCPUs (AMD EPYC).", "ωB97M-V single point of a molecule in our DFT code, with a search for lower electronic states, 6 runs (2 to 5 atoms): 66 to 215 s each on 8 vCPUs (AMD EPYC).", "r²SCAN+rVV10 single point of the bulk crystal in our DFT code, with a search for lower electronic states (16 atoms): 11 s on 16 vCPUs (AMD EPYC).", "rev-vdW-DF2 single point of the bulk crystal in our DFT code, with a search for lower electronic states (16 atoms): 7 s on 16 vCPUs (AMD EPYC).", "RPBE single point of the bulk crystal in our DFT code, with a search for lower electronic states (16 atoms): 6 s on 16 vCPUs (AMD EPYC).", "HSE06-D3(BJ) single point of the bulk crystal in our DFT code, with a search for lower electronic states (16 atoms): 19 s on one H100.", "ωB97M-V single point of the bulk crystal in our DFT code, with a search for lower electronic states (16 atoms): 21 s on one H100."]}